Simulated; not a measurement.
{"formula": "CoGe(BO3)2", "space_group": "R-3", "property": "relaxed structure and formation energy", "method": {"name": "r²SCAN+U (U = 2.3 eV on Co)", "program": "dft", "known_error": "On oxides and halides with a U in our tests, it missed measured formation enthalpies by 0.03 eV per atom and volumes by 1% on average. Its competing phases and elements may have used any of our builds. Put on one zero, their energies agreed within 0.13 meV per atom in nine of ten, but about one magnetic run in fifty ended in another state."}, "notes": ["A learned potential took the relaxation's first steps, and DFT finished it. No distortion of lower symmetry was looked for, except any that an order of spins or orbitals brings, so the crystal may be unstable against one.", "The hull is built from a list of measured and predicted phases of these elements, in the same method. Most of those were relaxed by a learned potential and then loosely by DFT, which in a few left the potential's cell as it was.", "The energies of the metals with a U, and of O₂, F₂ and Cl₂, each have a shift that is fitted to measured formation enthalpies.", "Our list of phases has no other structure of this formula, so none was compared.", "In our tests on oxides, the gap in r²SCAN with a U missed measured ones by 0.5 eV on average, and was about as often too wide as too narrow.", "r²SCAN+U can choose the wrong magnetic order, or give one to a crystal that really has none."], "caution": "Some of these results are doubtful; see the notes after them.", "values": {"formation_energy_eV_per_atom": -2.183, "energy_above_hull_meV_per_atom": 12, "band_gap_eV": 3.82, "gap_is_direct": true, "least_direct_gap_eV": 3.82, "density_g_per_cm3": 4.73, "volume_Å3_per_atom": 8.75, "magnetic_order": "ferromagnetic", "kind_of_order_is_decided_in_this_method": false, "net_moment_μB_per_formula_unit": 3.0, "dimensions_of_bonding": 3, "is_polar": false, "nearest_neighbours_Å": {"B–O": 1.38, "Ge–O": 1.9, "Co–O": 2.13}, "neighbours": {"Co": "6 O at 2.13 Å [CoO₆ octahedron]", "Ge": "6 O at 1.90 Å [GeO₆ octahedron]", "B": "3 O at 1.38 Å", "O": "1 B at 1.38 Å, 1 Ge at 1.90 Å (B–O–Ge 121°) and 1 Co at 2.13 Å"}, "shortest_distances_of_other_pairs_Å": {"Co–Ge": 3.57}, "lowest_mixture_of_other_formulas": [{"formula": "Co4B6O13", "space_group": "I-43m", "share_of_atoms": 0.46, "formation_energy_eV_per_atom": -2.239, "structure_is_from": "the Materials Project"}, {"formula": "GeO2", "space_group": "P4_2/mnm", "share_of_atoms": 0.3, "formation_energy_eV_per_atom": -1.917, "structure_is_from": "the Materials Project"}, {"formula": "CoB4O7", "space_group": "Pbca", "share_of_atoms": 0.24, "formation_energy_eV_per_atom": -2.457, "structure_is_from": "the Materials Project"}], "energy_above_that_mixture_meV_per_atom": 12}, "structure": {"cell": {"a": 4.59, "c": 14.389}, "sites": [["Co", "3a", 0, 0, 0], ["Ge", "3b", 0, 0, 0.5], ["B", "6c", 0, 0, 0.2421], ["O", "18f", 0.0243, 0.3111, 0.2439]], "relaxed_in": "r²SCAN+U (U = 2.3 eV on Co)", "before_relaxation": {"source": "a calculated one from the Alexandria database", "space_group": "R-3", "cell": {"a": 4.635, "c": 14.582}, "sites": [["Co", "3a", 0, 0, 0], ["Ge", "3b", 0, 0, 0.5], ["B", "6c", 0, 0, 0.2421], ["O", "18f", 0.022, 0.3094, 0.244]]}}, "notes_on_the_results": {"notes": ["The lowest orders that were compared lie within 1 meV per magnetic atom of each other, so in this method the crystal would order only below about 10 K, if at all, unless other pairs of spins couple more strongly.", "Through its 6 O, Co shares corners with 6 Ge and 6 B. Through its 6 O, Ge shares corners with 6 Co and 6 B. Through its 3 O, B shares corners with 3 Co and 3 Ge.", "The formation energy is relative to Co's fitted energy, diamond Ge, α-rhombohedral B and O₂'s fitted energy.", "The magnetic order is undecided, since the lowest states are too close to rank with confidence.", "Occupations of the d shells' natural orbitals, out of 1 for each spin, with U = 2.3 eV on Co: Co, majority 1.00 × 5 and minority 0.99 × 2, 0.10 × 2, 0.04.", "The electrons with a U may settle in several states, and this is the lowest that a search found in this cell.", "The band gap is direct, at the zone-boundary point k = (0, 0.5, 1). Both edges of the gap belong to the minority spin. Here k is in the reciprocal axes of the conventional cell."]}, "run_times": {"relaxation_and_ground_state": ["The learned potential PET-OMat, first guess at the structure, which DFT may not use (10 atoms): 12 s on 4 vCPUs (Intel Xeon).", "r²SCAN+U single point, 12 runs: from 7 s (10 atoms, 81 k-points, light settings) to 23 s (10 atoms, 448 k-points, spin-polarised) on 4 vCPUs (AMD EPYC), summing to 2.1 min.", "r²SCAN+U single point, 4 runs (spin-polarised): from 5 s (20 atoms, 64 k-points, light settings) to 12 s (20 atoms, 256 k-points) on 16 vCPUs (AMD EPYC), summing to 33 s.", "r²SCAN+U search for the lowest filling of the orbitals, 2 runs (10 atoms, 25 k-points, spin-polarised, light settings): 5 to 11 s each on 4 vCPUs (AMD EPYC).", "r²SCAN+U relaxation (10 atoms, 100 k-points, spin-polarised, 6 steps): 14 s on 4 vCPUs (AMD EPYC).", "r²SCAN+U single point with band energies, 2 runs (10 atoms, 8×8×8 k-mesh, spin-polarised): 11 s (bands at 67 k-points) and 14 s (bands at 138 k-points) on 16 vCPUs (AMD EPYC).", "Together these used 27 vCPU-minutes."]}}